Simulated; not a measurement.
{"formula": "BiHgO2Br", "space_group": "P2_1/m", "property": "refractive index and optical absorption", "method": {"name": "r²SCAN+rVV10 by independent particles, moved to HSE06's gap, without excitons, local fields, phonons or spin–orbit coupling", "program": "dft", "known_error": "In our tests on 54 crystals with direct gaps over 1.2 eV, it missed the refractive index measured below the gap by 3% on average, while Abbe numbers were about a quarter too high, and absorption near the edge was often only half the measured."}, "notes": ["Local fields would lower the index and the absorption most for light polarised perpendicular to its layers. In our tests on four layered semiconductors, that index less the one within the layers was 0.2 to 0.6 too high, so a large birefringence may be half the real one, and a small one many times too small or of the wrong sign. If p, d or f levels of Bi and Hg form a band edge, spin–orbit coupling mixes them, which can brighten a weak or forbidden transition, though not one that parity forbids, and can shrink the spread between polarisations.", "The onsets share the error of HSE06's gap. In our tests on 150 semiconductors to which it gave 1 to 4 eV, HSE06 missed the measured gap by 0.3 eV on average, and was up to about 1 eV too narrow in ionic ones.", "Coordinates of k are in the reciprocal axes of the conventional cell.", "The remaining notes are on the crystal's structure and ground state.", "The gap in r²SCAN+rVV10 is typically 20 to 30% too narrow, by our tests."], "caution": "Some of these results are doubtful; see the notes after them.", "values": {"refractive_index_at_long_wavelengths": 2.27, "electronic_permittivity": 5.17, "refractive_index_at_589_nm": 2.39, "refractive_index_at_589_nm_by_polarisation": {"at 50° from c": 2.35, "along b": 2.37, "at 39° from a": 2.46}, "birefringence_at_long_wavelengths": 0.125, "birefringence_at_589_nm": 0.119, "abbe_number": 13, "onset_of_direct_absorption_at_1_per_μm_eV": 3.11, "onset_above_band_gap_eV": 0.47, "onset_of_direct_absorption_at_10_per_μm_eV": 3.25, "direct_absorption_at_589_nm_per_μm": 0, "efficiency_of_an_ideal_solar_cell_0.5_μm_thick_by_direct_absorption_percent": 2.8}, "structure": {"cell": {"a": 6.448, "b": 4.216, "c": 7.635, "beta": 100.2}, "sites": [["Bi", "2e", 0.1775, 0.25, 0.4057], ["Hg", "2e", 0.1667, 0.25, 0.912], ["O", "2e", 0.9482, 0.25, 0.5844], ["O", "2e", 0.9879, 0.25, 0.1465], ["Br", "2e", 0.5304, 0.25, 0.8001]], "relaxed_in": "r²SCAN+rVV10", "starting_structure": "a calculated one, made by putting other elements into a structure from the Materials Project or the Crystallography Open Database and relaxing it with the learned potential PET-OMat"}, "ground_state": {"method": "r²SCAN+rVV10", "program": "dft", "energy_above_hull_meV_per_atom": 16, "magnetic_order": "none"}, "notes_on_the_results": {"notes": ["Every transition is moved up by 0.73 eV, which makes the least direct gap 3.10 eV, as in HSE06. The band gap in HSE06 is 2.64 eV, and without phonons nothing is absorbed between the two.", "The transition across r²SCAN+rVV10's least direct gap, at a point near k = (0.08, 0, −0.52), is weak: its Kane energy 2|p|²/m is 0.47 eV, as a mean over polarisations. The first transition at that point whose mean Kane energy is 1 eV or more lies 0.87 eV higher.", "Some polarisation reaches 1 per μm at 3.10 eV, and at 3.20 eV all of them do, a spread of 0.10 eV. The first polarisation lies nearly perpendicular to the ab plane and the last along b, 90° apart.", "Up to 10 eV, the mean ε₂, smoothed by 0.1 eV, has a peak of 7.3 at 6.2 eV.", "Sunlight (AM1.5G) offers 4.6 mA/cm² above the band gap of 2.64 eV, of which a film 500 nm thick on a mirror, with no reflection at its front, absorbs 1.3 by direct transitions. With only the radiative loss of a perfect absorber with that gap, a film's efficiency would be 2.8%. With so indirect a gap a real film also absorbs with a phonon's help, as silicon does, and could be far more efficient.", "Spin–orbit coupling, which is left out, narrows the least direct gap by 0.06 eV, and may move the onsets by as much."]}, "run_times": {"this_property": ["HSE06 single point with band energies (10 atoms, 48 k-points, bands at 5 k-points): 21 s on 16 vCPUs (AMD EPYC).", "r²SCAN+rVV10 single point with independent-particle optics (10 atoms, 80 k-points, 94 bands, k·p interpolation between the k-points): 2.1 min on 4 vCPUs (Intel Xeon).", "r²SCAN+rVV10 single point with independent-particle optics (10 atoms, 80 k-points, 1 k-point for the optics, 17 empty bands): 32 s on 4 vCPUs (Intel Xeon).", "Together these used 16 vCPU-minutes."]}}